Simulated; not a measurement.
{"formula": "Sc6PdAu5", "space_group": "Cmmm", "property": "optical response and colour of a metal", "method": {"name": "r²SCAN", "program": "dft", "known_error": "In our tests on 21 metals, its reflectance near 633 nm missed the measured one by 4 percentage points in the median, but by 19 to 28 in copper, TiN and AuAl₂, and in an earlier test by 38 in VN."}, "notes": ["The spectrum is that of independent particles, without local fields or spin–orbit coupling. The free electrons' damping isn't calculated, but taken as 0.1 eV. The transitions between bands are smeared by 0.1 eV, and their lifetimes, which would smooth peaks and dips, are left out.", "A reflectance is a flat surface's at normal incidence, and the colour is that of its mirror reflection in daylight. They and ε are means over polarisations. The film is free-standing and has that mean ε, and the sunlight is AM1.5G. The sphere is far smaller than the wavelength, and a value for a range is a mean over photon energy. The dip is the lowest clear local minimum from 390 to 750 nm, and its place is only rough.", "r²SCAN puts the filled d bands of Au too high, so any transitions from them begin too low, in a true metal by some tenths of an eV.", "The lowest plasmon is taken as the first energy at which ε₁ rises through zero with an ε₂ under 2, or under 5 if that zero is sharp. The strongest peak of energy loss can lie far higher. Over 8 eV ε₁ often grazes zero, so the plasmon can be many eV wide, and another zero could have counted. Its energy hasn't been tested against measurement."], "structure": {"cell": {"a": 4.749, "b": 14.312, "c": 6.763}, "sites": [["Sc", "4k", 0, 0, 0.2507], ["Sc", "8n", 0, 0.3342, 0.2462], ["Pd", "2b", 0.5, 0, 0], ["Au", "2c", 0.5, 0, 0.5], ["Au", "4i", 0, 0.1575, 0], ["Au", "4j", 0, 0.1713, 0.5]], "relaxed_in": "r²SCAN", "starting_structure": "a calculated one from the Alexandria database"}, "values": {"unscreened_plasma_energy_of_free_electrons_eV": 4.77, "least_unscreened_plasma_energy_over_polarisations_eV": 4.26, "polarisation_of_plasmon_and_onset": "along c", "lowest_plasmon_eV": 11.88, "interband_onset_eV": null, "reflectance_percent": {"450 nm": 26, "550 nm": 29, "633 nm": 52, "650 nm": 55}, "permittivity_at_633_nm": {"ε1": -3.6, "ε2": 5.2}, "dip_in_reflectance": {"wavelength_nm": 500, "reflectance_percent": 23}, "interband_ε2": {"0.5 eV": 67, "0.75 eV": 25, "1 eV": 11, "1.25 eV": 5.9, "1.5 eV": 5.6, "2 eV": 4.8, "3 eV": 7.1, "5 eV": 9.2}, "plasmonic_quality_−ε1/ε2_at_633_nm": 0.7, "colour_CIELAB": {"L*": 64, "a*": 19, "b*": 11, "C*": 22}, "sunlight_absorbed_by_an_opaque_piece_percent": 39, "daylight_through_a_10_nm_film_percent": 63, "width_of_hyperbolic_range_eV": 0.0, "absorption_of_a_small_sphere_in_water_um2_per_um3": {"400 to 700 nm": 28, "700 to 1350 nm": 8.4}, "mean_interband_ε2_from_800_to_2500_nm": 18}, "ground_state": {"method": "r²SCAN", "program": "dft", "energy_above_hull_meV_per_atom": 5, "magnetic_order": "none"}, "notes_on_the_results": {"notes": ["The free electrons' plasma energy is 4.77 eV (4.5 along a, 4.3 along b and 5.5 along c). The plasmon is given for light polarised along c, where the crystal conducts best. That polarisation's ε₁ first rises through zero at 2.26 eV, but with an ε₂ of 4.4 that is too damped to count as a plasmon. With such a loss a zero counts only if its width is under a fifth of its energy, and this one's width is 0.73 eV. The lowest zero that is sharp, or has little loss, is the plasmon at 11.88 eV.", "Up to 8 eV, the mean ε₂ of the transitions between bands has a local peak of 12 at 5.7 eV. For light polarised along c, the ε₂ of the transitions between bands is already over 1 at 0.3 eV, the lowest energy that is looked at, so no onset is given. A clear window, in which it stays under 1 just above the plasmon, is looked for only where the plasmon lies under 5 eV.", "Between 0.5 and 5 eV, a small sphere of it in water absorbs with its most prominent peak at 2.07 eV, where its cross-section for each volume is 43 μm² per μm³ and ε is −2.3 + 4.7i. The sphere's plasmon needs ε₁ near −3.5 and a small ε₂.", "From 5.66 eV to 5.75 eV, ε₁ is negative for one polarisation and positive for another. But to count as hyperbolic it has to be larger in size than ε₂ in both, and no such range is 0.05 eV wide. Within that stretch it comes nearest at 5.71 eV, where ε is 0.00 + 12i along a, −0.46 + 12i along b and 0.50 + 12i along c."]}, "run_times": {"this_property": ["r²SCAN single point with independent-particle optics (12 atoms, 270 k-points, 135-point k-mesh for the optics, 193 bands, k·p interpolation between the k-points): 2.8 min on 4 vCPUs (AMD EPYC)."]}}